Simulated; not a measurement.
{"formula": "YHCl2", "space_group": "P6_3/mmc", "property": "one free layer's structure and bands, and the energy to peel it off the crystal", "method": {"name": "r²SCAN+rVV10, with HSE06 for the gap that is marked so", "program": "dft", "known_error": "In our tests its exfoliation energies lay within the wide scatter of measurements for three crystals and 35% under the one measurement for a fourth, the gaps of 11 monolayers were on average a fifth narrower than tunnelling spectra give on a substrate (which itself narrows them), and the ionisation energies of three dichalcogenides were within 0.15 eV of the usual values on a substrate, so that with the narrow gaps their affinities came out 0.4 to 0.6 eV too large, while wide-gap BN's ionisation energy was 1.5 eV too small. Those tests were all without HSE06."}, "notes": ["Here k is in the reciprocal vectors of the layer's cell.", "The layer's values leave out spin–orbit coupling.", "The shortest contact between the crystal's layers is Cl–Cl.", "The layer was relaxed with about 14 Å of vacuum between its images, keeping its symmetry, and wasn't tested for distortions or unstable vibrations. Its cell is converged to about 0.3% by its stress, with any steps made between relaxations in fixed cells.", "The space group and the ground state are the bulk crystal's, as are the sizes of the errors in the later notes, though their warnings about the method hold for the layer too.", "The remaining notes are on the crystal's structure and ground state.", "The gap of a halide in r²SCAN+rVV10 is typically 25 to 35% too narrow, by our tests."], "caution": "Some of these results are doubtful; see the notes after them.", "values": {"exfoliation_energy_meV_per_Å2": 12.8, "exfoliation_energy_meV_per_atom": 39, "layer_band_gap_eV": 4.96, "layer_gap_is_direct": null, "layer_least_direct_gap_eV": 5.01, "layer_least_direct_gap_at": "a point 0.2 of the way from Γ to M", "layer_band_gap_hse06_eV": 5.69, "layer_ionisation_energy_eV": 7.7, "layer_electron_affinity_eV": 2.74, "layer_magnetic_order": "none", "layer_thickness_between_outermost_nuclei_Å": 3.51, "layer_strain_when_freed_percent": 0.0, "layer_spacing_in_the_crystal_Å": 6.48, "shortest_contact_between_layers_Å": 3.67}, "structure": {"free_layer": {"layer_group_in_its_standard_setting": "p-6m2", "cell": {"a": 3.728, "b": 3.728, "gamma": 120.0}, "columns": ["element", "x", "y", "height_Å"], "atoms": [["Y", 0.6667, 0.3333, 0.0], ["H", 0.3333, 0.6667, 0.0], ["Cl", 0.0, 0.0, -1.754], ["Cl", 0.0, 0.0, 1.754]], "relaxed_in": "r²SCAN+rVV10"}, "bulk_crystal": {"cell": {"a": 3.728, "c": 12.954}, "sites": [["Y", "2b", 0, 0, 0.25], ["H", "2c", "1/3", "2/3", 0.25], ["Cl", "4f", "1/3", "2/3", 0.6148]], "relaxed_in": "r²SCAN+rVV10", "starting_structure": "a calculated one from the Open Quantum Materials Database"}}, "ground_state": {"method": "r²SCAN+rVV10", "program": "dft", "energy_above_hull_meV_per_atom": 0, "magnetic_order": "none"}, "notes_on_the_results": {"notes": ["The layer's gap comes out indirect, with its valence top at a point near k = (0.08, 0.06) and its conduction bottom at Γ, but by under 0.1 eV, too little for the method to settle.", "In HSE06, by the DFT code, at the same positions and without spin–orbit coupling, the layer's gap is 5.69 eV, direct or nearly so. The crystal's gap in HSE06 is 5.36 eV."]}, "run_times": {"this_property": ["r²SCAN+rVV10 single point, 6 runs: from 5 s to 10 s (both of those: 8 atoms, 108 k-points) on 4 vCPUs (Intel Xeon), summing to 41 s.", "r²SCAN+rVV10 relaxation in a fixed cell, 2 runs: 4 s (4 atoms, 36 k-points, cell with vacuum, 3 steps) and 9 s (8 atoms, 108 k-points, 2 steps) on 4 vCPUs.", "r²SCAN+rVV10 single point with band energies, 3 runs (4 atoms, 36 k-points, cell with vacuum): from 9 s (bands at 35 k-points) to 12 s (bands at 57 k-points) on 4 vCPUs (Intel Xeon), summing to 32 s.", "HSE06 single point with band energies, 2 runs (50 k-points): 9 s (8 atoms, bands at 1 k-point) and 14 s (4 atoms, bands at 3 k-points, cell with vacuum) on 16 vCPUs.", "Together these used 12 vCPU-minutes."]}}